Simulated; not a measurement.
{"material": "amorphous SiO₂/largely crystalline HfO₂ with an oxide layer of 50% Ba and 50% Tl, at 10.9×10¹⁴ cations/cm²", "family": "thinner and thicker dipole layers between amorphous silica and largely crystalline hafnia", "design": {"dopant": "Tl", "codopant": "Ba", "share": 50, "cations": 12}, "added_cations_1e14_per_cm2": {"Ba": 5.44, "Tl": 5.44}, "method": "Learned potentials made this structure. NEP89 quenched the two films, and PET-MAD relaxed them, and then, with every mass set to 25 u, melted the middle of the stack at 5000 K, held it at 3200 K for 4.5 ps, cooled it to 1400 K in 9 ps and then to 100 K, and relaxed it. r²SCAN at 500 eV (PAW, Γ point, dipole correction) then relaxed it for up to 12 steps, towards 0.12 eV/Å. Atoms tagged 0 stayed where the potentials put them, and those tagged 2 moved as one body. The undoped stacks' and crystalline oxides' values were calculated beforehand in the DFT code, with the same PAW files. A threshold shift is the vacuum step of a blank, which is the same stack with a layer of HfO₂, less this stack's. The blank's layer has as many cations as this one. What HSE06 adds to the blank is taken from a blank with eight. No cell was tested for whether bonds still join the silica to the hafnia.", "check_against_measurements": "At this dose the method failed its check. With La, Al and Y, mean shifts from the blank were 0.37 V off, where predicting no shift gives 0.29, though the three came out in the measured order. From the stack with no layer, which wasn't the check's zero, they were 0.20 V off. The measured values were interpolated or scaled from other doses, and the other elements and quantities are unchecked at this one. No measured shift was compared for Ba. No measured shift was compared for Tl.", "limits": "There is no silicon channel, gate metal or fixed charge, and the layer was put at the interface by hand. The potentials have no explicit long-range electrostatics. PET-MAD's energies favour large dipoles more than r²SCAN's do, so it probably exaggerates differences between layers. The slab's free faces can set its gap. The melt's height is fixed by an assumed volume for each oxide, which the added thickness mostly repeats.", "note": "This is one small glass. Its step scatters from glass to glass by 0.6 to 1.2 V, depending on the layer, so only the mean of many is a prediction. A state's shares are as the DFT code divides it among the atoms, and another division would give other shares.", "zero_of_the_shifts": "The blank only adds HfO₂ to HfO₂, which should shift nothing, yet its vacuum step lies 0.41 ± 0.05 V from that of the stack with no layer, for an unknown cause. So the zero of these shifts is unsure by about that much, and those from the blank were mostly more negative than the measured ones.", "threshold_shift_of_all_cells_V": {"mean": -1.543, "standard_error": 0.081, "cells": 124, "mean_from_the_stack_with_no_layer": -1.138}, "r2SCAN": {"vacuum_step_hafnia_less_silica_eV": -0.473, "slab_gap_eV": 2.522, "highest_filled_state_shares": {"O": 0.59, "Si": 0.01, "Hf": 0.03, "Ba": 0.02, "Tl": 0.35}, "lowest_empty_state_shares": {"O": 0.25, "Si": 0.01, "Hf": 0.01, "Ba": 0.12, "Tl": 0.62}, "threshold_shift_V": -1.572, "largest_force_left_eV_per_angstrom": 0.114, "dopants": {"Ba": {"effective_coordination_number": 5.05, "oxygen_bond_angstrom": 2.675, "share_of_its_oxygens_on_Si": 0.38, "share_of_its_oxygens_on_Hf": 0.62}, "Tl": {"effective_coordination_number": 2.37, "oxygen_bond_angstrom": 2.397, "share_of_its_oxygens_on_Si": 0.38, "share_of_its_oxygens_on_Hf": 0.62}}, "Si_O_Si_bridges": 44, "oxygens_on_one_Si": 8, "O_O_bonds": 0}, "structure_from_the_learned_potentials": {"cell_angstrom": [10.5, 10.5, 31.0], "elements": "O O O O Si O O Si O O O Si O O Si O O Si O O O O O O O O O O Si O Si O Si O O Si O Si O O O O Si O Si O O Si O O Si Si Si O O Si O O O O O Si Si O Si Si O Si Si Si O O O O O O O O O O Hf Hf Hf Hf Hf O Hf O O Hf Hf O O O O O O O O Hf O O O Hf Hf O Hf O O Hf Hf O Hf O O Hf O O O O O O Hf O O Hf Hf Hf O O Hf Hf Hf O Hf O O O O O O O O O Ba O Tl Ba Tl Ba Ba O O Tl O Tl O O Tl O Tl O Ba O Ba", "tags": "010000101011000010001100101101100111011101101010101010001111111000110110212121212221211122121222221122121221111222212111122112112111222211111221111111111111111111111", "positions_angstrom": [[1.927, 1.31, 7.794], [7.424, 7.217, 9.73], [3.949, 4.829, 6.023], [0.362, 1.265, 5.673], [1.901, 1.433, 6.161], [4.692, 8.739, 5.539], [6.667, 10.343, 11.989], [2.369, 4.428, 6.153], [2.203, 8.693, 11.174], [0.579, 6.617, 7.597], [0.528, 2.887, 12.637], [5.107, 6.011, 12.928], [9.398, 4.539, 7.374], [5.057, 4.369, 8.224], [8.849, 8.543, 6.219], [2.846, 0.21, 5.647], [0.596, 6.481, 12.32], [0.757, 1.27, 8.911], [10.086, 7.746, 5.498], [2.122, 8.178, 6.018], [10.481, 9.787, 12.312], [8.782, 5.781, 11.478], [7.41, 8.107, 5.586], [7.438, 3.297, 8.599], [5.122, 2.836, 10.295], [5.612, 6.641, 6.833], [4.555, 8.23, 9.964], [3.949, 6.87, 12.134], [5.364, 5.053, 6.793], [2.013, 0.827, 11.789], [4.48, 3.041, 11.774], [6.166, 9.104, 7.657], [8.04, 3.655, 7.122], [2.891, 3.264, 11.62], [0.194, 5.269, 9.752], [8.628, 8.268, 9.366], [9.86, 1.13, 8.106], [1.199, 9.979, 11.279], [4.852, 1.704, 12.63], [0.906, 2.464, 9.992], [2.357, 2.89, 5.6], [6.503, 6.632, 12.213], [7.302, 6.13, 10.9], [6.804, 4.389, 6.312], [1.536, 2.368, 11.507], [1.598, 4.3, 7.609], [4.293, 9.5, 12.398], [5.981, 8.136, 6.349], [7.662, 1.701, 10.521], [1.528, 5.65, 5.398], [5.34, 0.147, 12.921], [9.491, 1.085, 6.519], [6.058, 3.732, 9.329], [8.904, 10.156, 6.067], [3.611, 9.394, 7.845], [0.962, 7.053, 6.08], [4.982, 4.395, 12.555], [9.909, 7.743, 10.25], [8.141, 9.673, 9.956], [0.807, 10.368, 9.744], [6.568, 4.844, 10.375], [7.009, 0.282, 10.412], [3.757, 8.32, 11.409], [8.875, 8.168, 7.793], [4.966, 9.235, 8.736], [0.256, 5.11, 8.112], [5.269, 6.261, 14.48], [10.259, 6.296, 10.951], [3.306, 9.262, 6.245], [0.767, 6.745, 14.0], [5.614, 0.025, 9.565], [8.444, 2.309, 6.299], [2.5, 6.53, 25.54], [5.779, 7.794, 21.281], [2.496, 1.28, 25.543], [9.46, 4.152, 18.13], [5.998, 8.97, 25.598], [6.015, 5.328, 21.921], [4.245, 1.32, 23.588], [3.926, 7.546, 19.494], [9.499, 5.158, 24.068], [4.248, 2.573, 25.172], [0.75, 7.822, 25.17], [9.429, 4.342, 20.094], [7.747, 7.823, 25.17], [0.844, 0.053, 19.787], [0.698, 6.803, 21.447], [9.513, 0.362, 21.912], [7.748, 1.322, 23.588], [0.749, 2.572, 25.171], [0.907, 1.173, 21.477], [2.499, 8.97, 25.602], [9.502, 5.426, 21.902], [0.75, 4.044, 23.782], [0.744, 1.321, 23.586], [2.499, 3.721, 25.6], [9.497, 6.527, 25.54], [7.746, 6.572, 23.585], [5.833, 9.96, 17.746], [2.427, 9.01, 19.576], [5.997, 6.529, 25.54], [9.499, 3.718, 25.593], [2.397, 5.323, 21.959], [2.501, 10.408, 24.073], [9.482, 9.232, 19.698], [5.998, 1.28, 25.543], [5.998, 5.159, 24.069], [2.705, 2.373, 21.353], [8.364, 0.506, 19.559], [7.648, 6.939, 21.418], [4.248, 0.953, 21.442], [7.748, 9.295, 23.782], [5.998, 10.409, 24.072], [9.499, 8.967, 25.594], [5.999, 3.72, 25.597], [7.723, 1.186, 21.302], [4.246, 6.57, 23.583], [7.652, 8.31, 19.775], [5.872, 7.216, 17.678], [7.91, 3.112, 20.822], [5.948, 4.008, 18.2], [4.248, 4.043, 23.783], [4.248, 7.821, 25.17], [2.477, 10.473, 21.988], [0.295, 2.825, 20.458], [7.749, 2.573, 25.171], [5.732, 8.545, 19.127], [6.115, 4.14, 20.192], [4.248, 9.293, 23.784], [0.777, 5.379, 19.9], [2.283, 3.967, 20.239], [4.103, 6.628, 21.4], [9.5, 10.408, 24.07], [0.752, 9.295, 23.784], [2.499, 5.158, 24.07], [7.748, 4.045, 23.781], [6.084, 0.156, 21.943], [7.708, 5.576, 19.867], [5.455, 2.246, 20.438], [9.45, 7.972, 21.505], [9.511, 8.911, 17.768], [9.499, 1.276, 25.543], [0.747, 6.569, 23.586], [4.145, 4.928, 20.113], [4.428, 8.433, 15.635], [2.458, 7.851, 21.494], [9.843, 1.229, 13.719], [7.529, 5.534, 16.993], [7.887, 0.013, 16.852], [4.662, 1.724, 17.86], [0.606, 6.812, 17.328], [2.043, 7.682, 14.417], [0.836, 5.349, 14.815], [3.997, 5.59, 17.64], [5.7, 10.368, 14.437], [1.044, 9.583, 15.285], [2.381, 8.88, 17.617], [0.66, 7.933, 19.67], [2.188, 3.586, 14.563], [4.085, 10.268, 19.82], [7.884, 3.101, 12.3], [9.965, 7.544, 14.628], [8.344, 8.577, 13.061], [2.456, 3.092, 18.48], [0.27, 1.899, 17.886]]}, "structure_after_r2SCAN": {"cell_angstrom": [10.5, 10.5, 31.0], "elements": "O O O O Si O O Si O O O Si O O Si O O Si O O O O O O O O O O Si O Si O Si O O Si O Si O O O O Si O Si O O Si O O Si Si Si O O Si O O O O O Si Si O Si Si O Si Si Si O O O O O O O O O O Hf Hf Hf Hf Hf O Hf O O Hf Hf O O O O O O O O Hf O O O Hf Hf O Hf O O Hf Hf O Hf O O Hf O O O O O O Hf O O Hf Hf Hf O O Hf Hf Hf O Hf O O O O O O O O O Ba O Tl Ba Tl Ba Ba O O Tl O Tl O O Tl O Tl O Ba O Ba", "tags": "010000101011000010001100101101100111011101101010101010001111111000110110212121212221211122121222221122121221111222212111122112112111222211111221111111111111111111111", "positions_angstrom": [[1.927, 1.31, 7.794], [7.402, 7.169, 9.678], [3.949, 4.829, 6.023], [0.362, 1.265, 5.673], [1.901, 1.433, 6.161], [4.692, 8.739, 5.539], [6.614, 10.264, 12.068], [2.369, 4.428, 6.153], [2.183, 8.62, 11.083], [0.579, 6.617, 7.597], [0.444, 2.749, 12.616], [5.077, 5.906, 12.824], [9.398, 4.539, 7.374], [5.057, 4.369, 8.224], [8.849, 8.543, 6.219], [2.846, 0.21, 5.647], [0.662, 6.316, 12.168], [0.757, 1.27, 8.911], [10.086, 7.746, 5.498], [2.122, 8.178, 6.018], [10.433, 9.698, 12.187], [8.752, 5.746, 11.437], [7.41, 8.107, 5.586], [7.438, 3.297, 8.599], [5.052, 2.784, 10.205], [5.612, 6.641, 6.833], [4.556, 8.172, 9.919], [3.904, 6.777, 12.071], [5.364, 5.053, 6.793], [1.987, 0.752, 11.744], [4.428, 2.966, 11.69], [6.166, 9.104, 7.657], [8.04, 3.655, 7.122], [2.836, 3.203, 11.618], [0.161, 5.2, 9.721], [8.596, 8.249, 9.364], [9.86, 1.13, 8.106], [1.186, 9.907, 11.207], [4.784, 1.625, 12.519], [0.881, 2.447, 9.991], [2.357, 2.89, 5.6], [6.455, 6.597, 12.15], [7.274, 6.09, 10.855], [6.804, 4.389, 6.312], [1.491, 2.297, 11.504], [1.598, 4.3, 7.609], [4.254, 9.385, 12.362], [5.981, 8.136, 6.349], [7.581, 1.673, 10.611], [1.528, 5.65, 5.398], [5.222, 0.089, 12.913], [9.491, 1.085, 6.519], [6.041, 3.694, 9.318], [8.904, 10.156, 6.067], [3.611, 9.394, 7.845], [0.962, 7.053, 6.08], [4.977, 4.304, 12.451], [9.879, 7.694, 10.217], [8.099, 9.634, 9.999], [0.819, 10.333, 9.678], [6.547, 4.789, 10.373], [6.967, 0.233, 10.497], [3.726, 8.233, 11.345], [8.875, 8.168, 7.793], [4.966, 9.235, 8.736], [0.256, 5.11, 8.112], [5.253, 6.08, 14.383], [10.225, 6.237, 10.887], [3.306, 9.262, 6.245], [0.754, 6.521, 13.834], [5.59, -0.006, 9.609], [8.444, 2.309, 6.299], [2.078, 5.967, 24.979], [5.357, 7.264, 20.818], [2.074, 0.718, 24.982], [9.084, 3.778, 17.578], [5.576, 8.407, 25.038], [5.589, 4.781, 21.367], [3.823, 0.757, 23.028], [3.486, 7.066, 19.054], [9.076, 4.596, 23.508], [3.826, 2.01, 24.612], [0.327, 7.259, 24.609], [9.001, 3.863, 19.558], [7.325, 7.26, 24.609], [0.408, -0.421, 19.24], [0.292, 6.268, 20.933], [9.087, -0.174, 21.344], [7.325, 0.76, 23.027], [0.326, 2.009, 24.61], [0.477, 0.683, 20.922], [2.076, 8.408, 25.041], [9.088, 4.888, 21.359], [0.327, 3.481, 23.221], [0.322, 0.758, 23.026], [2.076, 3.159, 25.039], [9.074, 5.964, 24.98], [7.323, 6.009, 23.025], [5.528, 9.541, 17.354], [2.027, 8.553, 19.273], [5.574, 5.966, 24.98], [9.076, 3.155, 25.033], [1.983, 4.763, 21.409], [2.078, 9.846, 23.513], [9.087, 8.725, 19.226], [5.576, 0.717, 24.982], [5.576, 4.596, 23.509], [2.29, 1.847, 20.781], [7.99, 0.034, 18.998], [7.232, 6.425, 20.9], [3.856, 0.472, 20.893], [7.325, 8.733, 23.222], [5.576, 9.846, 23.512], [9.076, 8.404, 25.033], [5.576, 3.158, 25.036], [7.293, 0.682, 20.735], [3.824, 6.007, 23.023], [7.227, 7.886, 19.354], [5.447, 6.806, 17.306], [7.518, 2.602, 20.244], [5.571, 3.511, 17.638], [3.826, 3.48, 23.222], [3.825, 7.258, 24.61], [2.053, 9.925, 21.366], [-0.123, 2.344, 19.925], [7.326, 2.01, 24.61], [5.299, 8.132, 18.746], [5.723, 3.628, 19.614], [3.826, 8.731, 23.223], [0.375, 4.88, 19.368], [1.87, 3.449, 19.677], [3.702, 6.063, 20.876], [9.077, 9.846, 23.51], [0.33, 8.732, 23.223], [2.076, 4.595, 23.509], [7.325, 3.482, 23.221], [5.672, -0.379, 21.38], [7.294, 5.095, 19.329], [5.099, 1.727, 19.904], [9.047, 7.432, 21.0], [9.112, 8.317, 17.303], [9.076, 0.714, 24.982], [0.325, 6.007, 23.025], [3.738, 4.391, 19.554], [4.121, 8.213, 15.341], [2.052, 7.306, 21.062], [9.871, 0.984, 13.696], [7.071, 5.174, 16.434], [7.53, -0.459, 16.45], [4.295, 1.263, 17.216], [0.186, 6.138, 16.978], [1.824, 7.668, 14.235], [1.102, 5.143, 14.607], [3.626, 5.222, 17.14], [5.358, 10.426, 14.478], [0.708, 9.25, 15.568], [2.056, 8.486, 17.255], [0.286, 7.462, 19.221], [2.21, 3.242, 14.524], [3.745, 9.754, 19.314], [7.957, 3.075, 12.389], [9.798, 6.994, 14.427], [8.396, 8.442, 13.055], [2.016, 2.598, 17.911], [-0.23, 1.492, 17.399]]}, "run_times": ["melt and quench of 2 cells with the learned potential PET-MAD, 64 runs (165 atoms): 3,746 to 5,618 s each on 4 vCPUs (AMD EPYC).", "r²SCAN relaxation, 124 runs (165 atoms): 135 to 843 s each on 16 vCPUs (AMD EPYC, Intel Xeon).", "HSE06 single point, 4 runs (165 atoms): 507 to 550 s each on 16 vCPUs (AMD EPYC)."]}